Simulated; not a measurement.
{"formula": "CsBaB3O6", "space_group": "P321", "property": "band gap under pressure", "method": {"name": "r²SCAN, from cells of slightly less and more volume with the shape and atoms relaxed, at 0 K", "program": "dft", "known_error": "In our tests of r²SCAN on nine mostly stiff crystals without moments, the gap's dE/d ln V was on average 1.0 eV from the measured one and its dE/dP 7 meV per GPa, though a soft crystal's error per GPa can be many times that."}, "notes": ["The remaining notes are on the crystal's structure and ground state.", "The gap in r²SCAN is typically 20 to 30% too narrow, by our tests."], "structure": {"cell": {"a": 12.556, "c": 7.495}, "sites": [["Cs", "3e", 0.3034, 0, 0], ["Cs", "3e", 0.635, 0, 0], ["Ba", "3f", 0.2962, 0, 0.5], ["Ba", "3f", 0.6311, 0, 0.5], ["B", "6g", 0.0417, 0.9124, 0.7143], ["B", "6g", 0.2048, 0.5791, 0.7112], ["B", "6g", 0.2666, 0.5353, 0.2902], ["O", "6g", 0.0407, 0.1245, 0.2817], ["O", "6g", 0.0853, 0.5009, 0.7041], ["O", "6g", 0.0854, 0.8367, 0.7043], ["O", "6g", 0.208, 0.414, 0.2978], ["O", "6g", 0.2061, 0.6038, 0.2867], ["O", "6g", 0.2487, 0.7066, 0.7145]], "relaxed_in": "r²SCAN", "starting_structure": "a calculated one from the Materials Project"}, "values": {"gap_slope_with_pressure_meV_per_GPa": 67.2, "gap_slope_with_log_volume_eV": -2.47, "least_direct_gap_slope_with_log_volume_eV": -2.47, "hydrostatic_bulk_modulus_GPa": 36.8}, "ground_state": {"method": "r²SCAN", "program": "dft", "energy_above_hull_meV_per_atom": 3, "band_gap_eV": 4.54, "magnetic_order": "none"}, "notes_on_the_results": {"notes": ["With 2% less and more volume (steps of 0.02 in ln V), and the shape and atoms relaxed, the pressure changes by +0.78 and −0.69 GPa, which is a bulk modulus of 36.8 GPa. Each 1% of volume changes a by 0.19% and c by 0.62%.", "The r²SCAN gap changes by +47 meV when squeezed and by −52 meV when stretched, so dE/d ln V is −2.47 eV and dE/dP is 67.2 meV per GPa.", "The gap stays direct, so the least direct gap has nearly the same slope."]}, "run_times": {"this_property": ["r²SCAN relaxation in a fixed cell, 5 runs (66 atoms, 36 k-points): from 32 s (1 step) to 79 s (6 steps) on 16 vCPUs (AMD EPYC), summing to 5.0 min.", "r²SCAN single point with band energies, 3 runs (66 atoms, 9 k-points, bands at 21 k-points): 27 to 34 s each on 16 vCPUs (AMD EPYC), summing to 92 s.", "Together these used 1.7 vCPU-hours."]}}